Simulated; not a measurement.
{"material": "amorphous SiO₂/largely crystalline HfO₂ with an oxide layer of 75% Tb and 25% P", "family": "dipole layers between amorphous silica and largely crystalline hafnia", "design": {"dopant": "Tb", "codopant": "P", "share": 25}, "added_cations_1e14_per_cm2": {"P": 1.81, "Tb": 5.44}, "method": "Learned potentials made this structure. NEP89 quenched the two films, and PET-MAD relaxed them, and then, with every mass set to 25 u, melted the middle of the stack at 5000 K, held it at 3200 K for 4.5 ps, cooled it to 1400 K in 9 ps and then to 100 K, and relaxed it. r²SCAN in our DFT code at 500 eV (PAW, Γ point, dipole correction) then relaxed it for up to 12 steps, towards 0.12 eV/Å. Atoms tagged 0 stayed where the potentials put them, and those tagged 2 moved as one body. The undoped stacks' and crystalline oxides' values were calculated beforehand in our DFT code, with the same PAW files. A threshold shift is the vacuum step of a blank, which is the same stack with a layer of HfO₂, less this stack's. The learned potential is poor for open 4f shells, so it melted Y in place of Tb, and only the DFT relaxation tells the two apart. There Tb is trivalent, with its 4f electrons held in the core, so their levels are left out of the gap. In trials with P alone, no chain of bonds joined the silica to the hafnia in 3 of 16 cells. The shift of such a cell is that of two separate faces with the oxide between them, and not of a bonded gate stack.", "check_against_measurements": "This method missed its check: for six elements, differences between mean shifts were 0.32 V off, where 0.25 was allowed and predicting no change gives 0.44. That supports a large change's direction, and not its size. The other quantities are unchecked. No measured shift was compared for P. No measured shift was compared for Tb.", "limits": "There is no silicon channel, gate metal or fixed charge, and the layer was put at the interface by hand. The potentials have no explicit long-range electrostatics. PET-MAD's energies favour large dipoles more than r²SCAN's do, so it probably exaggerates differences between layers. The slab's free faces can set its gap. The melt's height is fixed by an assumed volume for each oxide, which the added thickness mostly repeats.", "note": "This is one small glass. Its step scatters from glass to glass by 0.6 to 1.2 V, depending on the layer, so only the mean of many is a prediction. A state's shares are as our DFT code divides it among the atoms, and another division would give other shares.", "caution": "Some of these results are doubtful; see the notes after them.", "zero_of_the_shifts": "The blank only adds HfO₂ to HfO₂, which should shift nothing, yet its vacuum step lies 0.26 ± 0.05 V from that of the stack with no layer, for an unknown cause. So the zero of these shifts is unsure by about that much, and those from the blank were mostly more negative than the measured ones.", "threshold_shift_of_all_cells_V": {"mean": -0.314, "standard_error": 0.079, "cells": 126, "mean_from_the_stack_with_no_layer": -0.048}, "r2SCAN": {"vacuum_step_hafnia_less_silica_eV": -2.116, "slab_gap_eV": 3.783, "highest_filled_state_shares": {"O": 0.94, "Si": 0.02, "Hf": 0.01, "Tb": 0.03, "P": 0.0}, "lowest_empty_state_shares": {"O": 0.4, "Si": 0.0, "Hf": 0.6, "Tb": 0.0, "P": 0.0}, "threshold_shift_V": 0.688, "largest_force_left_eV_per_angstrom": 0.108, "dopants": {"P": {"effective_coordination_number": 3.94, "oxygen_bond_angstrom": 1.541, "share_of_its_oxygens_on_Si": 0.25, "share_of_its_oxygens_on_Hf": 0.5}, "Tb": {"effective_coordination_number": 4.83, "oxygen_bond_angstrom": 2.242, "share_of_its_oxygens_on_Si": 0.54, "share_of_its_oxygens_on_Hf": 0.38}}, "Si_O_Si_bridges": 40, "oxygens_on_one_Si": 16, "O_O_bonds": 0}, "structure_from_the_learned_potentials": {"cell_angstrom": [10.5, 10.5, 30.0], "elements": "O Si Si Si O O O Si O O O Si Si O Si O Si Si Si O Si O O Si O O O Si Si O O O O O Si O O Si O O Si O O O O Si O O Si O O O O Si O Si O O O Si Si O O Si O O O O O O O O O O O O O O O Hf O O O Hf O O O Hf O O Hf O Hf O O O O Hf O O O Hf O O Hf O O Hf Hf Hf O O O Hf O Hf O O O O O Hf Hf Hf Hf O O O Hf Hf O O Hf O O O Hf Hf Hf O Hf O O O Tb O O O O O O O O O O Tb O O P Tb O Tb O P Tb Tb", "tags": "0011110000011011100100011010011000111010011111001101010011111000110111101221211111121212122121112112222112212112212122121212211112221222112122211111111111111111111111", "positions_angstrom": [[3.377, 3.662, 6.106], [4.443, 4.417, 7.09], [7.1, 6.474, 9.306], [5.599, 0.084, 12.377], [4.212, 6.346, 12.925], [1.093, 2.564, 12.319], [4.053, 10.207, 8.555], [3.452, 9.07, 7.552], [10.32, 10.194, 5.92], [0.429, 7.787, 7.203], [9.6, 4.135, 7.418], [7.654, 6.484, 16.212], [4.574, 0.621, 9.727], [0.727, 4.237, 5.463], [5.669, 2.089, 14.867], [6.086, 9.136, 12.858], [0.832, 8.936, 13.459], [1.226, 7.245, 8.552], [0.24, 4.218, 8.536], [2.12, 5.454, 14.374], [5.361, 7.169, 7.035], [0.87, 9.965, 8.375], [9.397, 2.346, 5.429], [2.91, 6.716, 13.792], [0.69, 0.895, 10.433], [4.699, 8.564, 6.648], [7.599, 2.821, 10.393], [9.644, 3.925, 5.831], [10.428, 0.563, 9.05], [0.414, 5.135, 12.104], [8.822, 0.437, 9.683], [4.219, 6.012, 6.968], [7.773, 5.666, 8.062], [6.551, 6.678, 6.043], [0.525, 1.053, 12.061], [3.556, 1.851, 9.813], [10.48, 3.676, 10.031], [0.819, 9.331, 6.875], [5.248, 1.138, 13.606], [2.749, 7.837, 8.39], [1.814, 3.294, 6.309], [8.129, 7.231, 10.245], [9.897, 8.535, 12.708], [3.676, 9.623, 18.881], [6.392, 3.471, 14.528], [1.017, 3.885, 11.346], [6.019, 4.172, 6.698], [0.948, 5.666, 8.648], [7.502, 1.209, 10.221], [6.141, 0.929, 9.373], [9.992, 1.498, 7.797], [6.422, 5.298, 10.194], [1.41, 1.772, 5.899], [3.827, 3.413, 10.096], [2.364, 9.515, 6.424], [7.235, 5.285, 6.553], [1.36, 10.36, 12.84], [9.539, 0.965, 12.65], [0.687, 7.817, 9.933], [6.644, 3.978, 11.059], [7.726, 4.332, 14.043], [4.112, 3.984, 8.615], [5.928, 7.349, 8.562], [10.37, 1.303, 6.215], [5.11, 3.411, 11.142], [7.417, 4.42, 12.434], [1.483, 3.366, 7.907], [7.049, 0.62, 11.736], [4.503, 10.483, 11.229], [7.435, 5.889, 14.599], [2.532, 4.1, 10.761], [8.346, 4.826, 5.436], [8.653, 1.408, 20.889], [3.395, 5.306, 22.753], [10.394, 0.055, 22.75], [8.641, 3.914, 20.616], [6.894, 7.833, 22.563], [5.043, 6.645, 20.914], [2.224, 3.253, 16.706], [3.439, 8.138, 20.442], [8.831, 7.589, 16.156], [0.13, 4.279, 19.132], [1.952, 8.983, 17.172], [10.395, 3.832, 24.139], [1.697, 1.771, 20.741], [8.643, 2.538, 24.51], [6.95, 9.34, 19.021], [1.644, 1.168, 23.033], [5.157, 3.917, 20.73], [5.143, 7.79, 24.519], [3.395, 3.83, 24.136], [6.952, 1.415, 18.961], [5.146, 1.167, 23.033], [6.798, 6.614, 19.064], [1.629, 6.674, 20.755], [8.235, 10.418, 17.079], [3.393, 2.579, 22.55], [5.408, 0.056, 19.238], [5.201, 9.179, 20.785], [1.648, 4.978, 24.57], [3.394, 0.052, 22.747], [8.644, 6.424, 23.05], [1.644, 2.538, 24.504], [6.822, 4.179, 18.952], [5.134, 5.324, 19.258], [8.645, 10.235, 24.567], [10.395, 5.308, 22.758], [6.941, 7.995, 20.506], [10.393, 9.087, 24.146], [0.171, 8.052, 16.833], [8.311, 5.324, 17.128], [5.144, 2.537, 24.505], [10.387, 2.583, 22.552], [8.54, 5.384, 19.153], [5.145, 4.977, 24.569], [10.384, 8.107, 20.433], [10.385, 7.834, 22.564], [8.642, 7.792, 24.525], [10.258, 1.404, 18.858], [6.893, 2.581, 22.55], [0.418, 8.961, 15.013], [8.644, 1.171, 23.036], [8.641, 0.111, 19.134], [5.146, 6.419, 23.047], [6.896, 3.83, 24.138], [8.732, 9.23, 20.694], [5.07, 1.382, 20.811], [1.63, 9.22, 20.46], [3.49, 2.742, 20.464], [3.394, 9.086, 24.142], [6.896, 5.306, 22.755], [1.646, 10.233, 24.564], [1.529, 5.699, 18.889], [5.143, 10.233, 24.565], [1.642, 7.791, 24.517], [8.646, 4.979, 24.571], [6.924, 2.81, 20.418], [10.288, 2.68, 20.38], [6.894, 9.085, 24.145], [2.919, 4.415, 19.618], [1.644, 6.42, 23.047], [6.895, 0.053, 22.75], [3.392, 7.831, 22.562], [6.123, 7.068, 16.354], [5.682, 7.328, 14.055], [9.181, 3.956, 14.557], [10.212, 6.839, 18.857], [3.662, 7.631, 14.994], [1.855, 7.747, 13.059], [4.385, 2.286, 15.888], [3.694, 1.977, 18.347], [3.56, 6.868, 18.738], [7.123, 9.425, 15.088], [5.604, 10.089, 16.999], [6.837, 1.306, 15.685], [8.332, 9.891, 13.24], [10.215, 9.305, 18.532], [4.465, 4.249, 17.478], [3.671, 3.007, 17.108], [4.034, 8.238, 17.009], [1.105, 6.179, 16.896], [1.603, 0.032, 18.679], [8.65, 6.663, 20.901], [6.962, 10.352, 16.273], [0.674, 4.503, 15.428], [9.986, 6.88, 11.274]]}, "structure_after_r2SCAN": {"cell_angstrom": [10.5, 10.5, 30.0], "elements": "O Si Si Si O O O Si O O O Si Si O Si O Si Si Si O Si O O Si O O O Si Si O O O O O Si O O Si O O Si O O O O Si O O Si O O O O Si O Si O O O Si Si O O Si O O O O O O O O O O O O O O O Hf O O O Hf O O O Hf O O Hf O Hf O O O O Hf O O O Hf O O Hf O O Hf Hf Hf O O O Hf O Hf O O O O O Hf Hf Hf Hf O O O Hf Hf O O Hf O O O Hf Hf Hf O Hf O O O Tb O O O O O O O O O O Tb O O P Tb O Tb O P Tb Tb", "tags": "0011110000011011100100011010011000111010011111001101010011111000110111101221211111121212122121112112222112212112212122121212211112221222112122211111111111111111111111", "positions_angstrom": [[3.377, 3.662, 6.106], [4.443, 4.417, 7.09], [7.075, 6.453, 9.297], [5.708, 0.016, 12.214], [4.283, 6.492, 12.503], [1.217, 2.515, 12.354], [4.053, 10.207, 8.555], [3.452, 9.07, 7.552], [10.32, 10.194, 5.92], [0.429, 7.787, 7.203], [9.6, 4.135, 7.418], [7.569, 6.286, 15.981], [4.585, 0.635, 9.686], [0.727, 4.237, 5.463], [5.681, 1.93, 14.712], [6.329, 9.064, 12.504], [0.813, 8.855, 13.298], [1.226, 7.245, 8.552], [0.24, 4.218, 8.536], [2.501, 5.433, 14.192], [5.361, 7.169, 7.035], [0.87, 9.965, 8.375], [9.397, 2.346, 5.429], [3.038, 6.752, 13.478], [0.698, 0.966, 10.407], [4.699, 8.564, 6.648], [7.627, 2.844, 10.152], [9.644, 3.925, 5.831], [10.428, 0.563, 9.05], [0.503, 4.996, 12.338], [8.836, 0.399, 9.653], [4.219, 6.012, 6.968], [7.773, 5.666, 8.062], [6.551, 6.678, 6.043], [0.573, 1.031, 12.039], [3.538, 1.842, 9.794], [10.511, 3.778, 10.092], [0.819, 9.331, 6.875], [5.279, 0.933, 13.499], [2.749, 7.837, 8.39], [1.814, 3.294, 6.309], [8.121, 7.129, 10.281], [9.891, 8.522, 12.489], [3.608, 9.292, 18.621], [6.417, 3.29, 14.333], [1.086, 3.848, 11.386], [6.019, 4.172, 6.698], [0.948, 5.666, 8.648], [7.52, 1.225, 10.113], [6.144, 0.927, 9.299], [9.992, 1.498, 7.797], [6.336, 5.267, 10.111], [1.41, 1.772, 5.899], [3.842, 3.394, 10.081], [2.364, 9.515, 6.424], [7.235, 5.285, 6.553], [1.389, 10.293, 12.755], [9.6, 1.016, 12.641], [0.662, 7.797, 9.932], [6.654, 3.928, 10.908], [7.735, 4.175, 13.854], [4.112, 3.984, 8.615], [5.928, 7.349, 8.562], [10.37, 1.303, 6.215], [5.147, 3.326, 11.089], [7.47, 4.316, 12.252], [1.483, 3.366, 7.907], [7.105, 0.737, 11.659], [4.54, 10.441, 11.15], [7.416, 5.724, 14.374], [2.571, 4.103, 10.779], [8.346, 4.826, 5.436], [8.582, 1.066, 20.621], [3.309, 4.956, 22.468], [10.308, -0.294, 22.465], [8.55, 3.564, 20.343], [6.807, 7.484, 22.278], [4.942, 6.3, 20.646], [2.152, 3.057, 16.349], [3.344, 7.786, 20.151], [8.724, 7.408, 15.901], [0.028, 3.973, 18.882], [1.876, 8.602, 16.934], [10.308, 3.482, 23.853], [1.605, 1.421, 20.473], [8.557, 2.189, 24.225], [6.887, 9.003, 18.761], [1.558, 0.819, 22.747], [5.059, 3.575, 20.433], [5.057, 7.441, 24.233], [3.309, 3.481, 23.85], [6.872, 1.073, 18.716], [5.06, 0.818, 22.747], [6.705, 6.289, 18.807], [1.538, 6.339, 20.442], [8.17, 10.127, 16.844], [3.307, 2.23, 22.264], [5.337, -0.292, 19.013], [5.122, 8.823, 20.528], [1.562, 4.629, 24.284], [3.308, -0.297, 22.462], [8.558, 6.074, 22.765], [1.557, 2.188, 24.218], [6.746, 3.848, 18.675], [5.059, 5.009, 18.993], [8.558, 9.885, 24.281], [10.309, 4.958, 22.472], [6.874, 7.661, 20.231], [10.307, 8.738, 23.86], [0.087, 7.727, 16.59], [8.17, 5.105, 16.885], [5.058, 2.188, 24.219], [10.301, 2.234, 22.266], [8.472, 5.037, 18.87], [5.059, 4.628, 24.283], [10.324, 7.763, 20.149], [10.299, 7.485, 22.278], [8.555, 7.442, 24.24], [10.169, 1.091, 18.58], [6.807, 2.232, 22.265], [0.312, 8.843, 14.826], [8.558, 0.822, 22.75], [8.577, -0.223, 18.891], [5.06, 6.07, 22.761], [6.81, 3.481, 23.853], [8.665, 8.882, 20.442], [4.965, 1.051, 20.54], [1.555, 8.892, 20.19], [3.382, 2.422, 20.175], [3.308, 8.737, 23.856], [6.81, 4.957, 22.47], [1.559, 9.884, 24.278], [1.436, 5.352, 18.522], [5.057, 9.884, 24.279], [1.555, 7.442, 24.232], [8.56, 4.63, 24.285], [6.832, 2.481, 20.136], [10.208, 2.352, 20.095], [6.808, 8.736, 23.859], [2.777, 4.085, 19.373], [1.558, 6.071, 22.761], [6.809, -0.296, 22.465], [3.306, 7.482, 22.276], [6.041, 6.866, 16.102], [5.808, 7.299, 13.727], [9.191, 3.791, 14.325], [10.159, 6.524, 18.538], [3.775, 7.764, 14.594], [1.777, 7.631, 12.866], [4.338, 2.087, 15.638], [3.529, 1.726, 18.04], [3.48, 6.534, 18.448], [6.948, 9.27, 14.869], [5.517, 9.888, 16.811], [6.81, 1.146, 15.587], [8.401, 9.888, 13.185], [10.14, 8.983, 18.286], [4.354, 4.003, 17.239], [3.563, 2.774, 16.828], [4.02, 7.955, 16.724], [0.976, 5.841, 16.526], [1.534, -0.287, 18.399], [8.588, 6.311, 20.606], [6.868, 10.158, 16.089], [0.84, 4.292, 14.758], [10.006, 6.723, 11.24]]}, "notes_on_the_results": {"known_limit": "Where our DFT code holds a lanthanide's 4f shell in the core, it uses pslibrary's PAW files with an added f projector. That projector was set by agreement with VASP, so a repeat in VASP isn't wholly independent. "}, "run_times": ["melt and quench of 2 cells with the learned potential PET-MAD, 64 runs (166 atoms): 2,420 to 5,360 s each on 4 vCPUs (AMD EPYC, Intel Xeon).", "r²SCAN relaxation in our DFT code, 128 runs (166 atoms): 146 to 1,028 s each on 16 vCPUs (AMD EPYC, Intel Xeon).", "HSE06 single point in our DFT code, 4 runs (166 atoms): 544 to 955 s each on 16 vCPUs (AMD EPYC, Intel Xeon)."]}